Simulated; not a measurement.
{"formula": "Ca2Fe2O5", "space_group": "Fmmm", "property": "magnetocrystalline anisotropy and orbital moments", "method": {"name": "r²SCAN with spin–orbit coupling, in the projected form, by second variation, without the spins' canting", "program": "dft", "known_error": "On insulators with first-row d³ or high-spin d⁵ ions in our tests, it missed the measured anisotropy by up to 0.35 meV per magnetic atom. On eight of those in the DFT code, second variation missed by up to 0.13 meV, which was half of that crystal's measured value, and gave the wrong sign for one with a tiny anisotropy. r²SCAN has no unique form for spins that can tilt. On 60 random magnets with small cells, in the DFT code but with older PAW data and coarser k-meshes, the spin–orbit part in its multicollinear form, which we trust less, differed from the projected form's by a median of 21%, and had the other sign for 6."}, "notes": ["The anisotropy is for 0 K, and includes the dipolar energy. We haven't tested the orbital moments against measurements.", "The remaining notes are on the crystal's structure and ground state.", "In our tests on oxides, the gap in r²SCAN with a U missed measured ones by 0.5 eV on average, and was about as often too wide as too narrow.", "r²SCAN+U can choose the wrong magnetic order, or give one to a crystal that really has none."], "caution": "Some of these results are doubtful; see the notes after them.", "structure": {"cell": {"a": 7.761, "b": 7.92, "c": 14.671}, "sites": [["Ca", "16m", 0, 0.2218, 0.1441], ["Fe", "8d", 0.25, 0, 0.25], ["Fe", "8g", 0.3177, 0, 0], ["O", "8f", 0.25, 0.25, 0.25], ["O", "8h", 0, 0.3305, 0], ["O", "8i", 0, 0, 0.2704], ["O", "16n", 0.2011, 0, 0.1093]], "relaxed_in": "r²SCAN+U (U = 2.5 eV on Fe)", "starting_structure": "a calculated one from the Alexandria database"}, "values": {"anisotropy_constant_MJ_per_m3": 0.12, "anisotropy_energy_meV_per_magnetic_atom": 0.044, "easy_axis": "b", "hard_axis": "c", "direction_is_clear_of_the_known_error": false, "orbital_moments_μB": {"spins along b": {"Fe1": 0.016, "Fe2": 0.018}, "spins along a": {"Fe1": 0.017, "Fe2": 0.016}}}, "ground_state": {"method": "r²SCAN+U", "program": "dft", "energy_above_hull_meV_per_atom": 18, "magnetic_order": "antiferromagnetic"}, "notes_on_the_results": {"notes": ["In the calculated order, spins are opposed in all of the Fe2–Fe2 pairs at 2.83 Å and in all of the Fe1–Fe2 pairs at 3.71 Å. An element's sites are numbered as they come in the structure. The real crystal's pattern can be another.", "Spin–orbit coupling is added to the collinear state by second variation. In r²SCAN the spin moments within atomic spheres are Fe1 ±3.75, Fe2 ±3.55, O4 ±0.13 μB. This calculation leaves out the U, so its moments and gap differ from the ground state's. Without spin–orbit coupling, and on a rough k-mesh, the gap is about 1.4 eV.", "The easiest direction comes out as b. Spins along a cost 0.044 meV per magnetic atom more, and along c, the hardest, 0.135. The barrier between the first two is K = 0.124 MJ/m³. K is less than semilocal functionals usually miss by in an insulator, so which direction is easier isn't settled.", "In meV per magnetic atom, the energy along a less that along b is made of +0.0305 from spin–orbit coupling in second variation and +0.0131 from the dipolar fields between the atoms (without a sample's shape). Half the change in each element's spin–orbit energy is Ca +0.0004, Fe +0.0175, O +0.0108. That splits what two elements cause together equally between them, and would add up to the first part if second order were exact.", "Orbital moments are means over a site's atoms, projected on orthogonalised (Löwdin) atomic orbitals, in second variation, and positive where parallel to the atom's spin.", "The dipolar part is summed over the spin density of the run without spin–orbit coupling. It leaves out each atom's field on itself, taking an atom to be all the points that lie nearest to it. With touching spheres as the atoms, it would be +0.0212 meV per magnetic atom, in place of +0.0131.", "In its projected form, r²SCAN sees the spin density only along the direction that is being tested, so a tilt of the spins away from that direction has no exchange field. Symmetry lets the spins cant when they lie along some of these directions. The projected form leaves out the energy of that canting, which can exceed the whole anisotropy, and reverse its sign. Second variation in the multicollinear form, which includes canting but can also give an ion a false anisotropy, above all one of spin ½, would make the whole energy along a less that along b +0.038 meV per magnetic atom, in place of +0.044.", "The finest k-mesh has 144 points, with a smearing of 0.05 eV. The directions are compared by their free energies at that smearing. The PAW data and the cutoff, of 594 eV, are the defaults of the DFT code.", "The remaining notes are on the crystal's structure and ground state.", "The crystal lies 18 meV per atom above another structure of this formula, a measured one (COD 7229416) in space group Pnma."]}, "run_times": {"this_property": ["r²SCAN single point (36 atoms, 18 k-points, spin-polarised): 11 s on 8 vCPUs (Intel Xeon).", "NumPy and SciPy, dipolar sum over the spin density: 14 s on 8 vCPUs (Intel Xeon).", "r²SCAN single point with force-theorem magnetic anisotropy, continued from the converged state, 3 runs (36 atoms, 18 k-points, spin-polarised): from 56 s to 3.5 min (144-point k-mesh for the non-self-consistent bands) on 8 vCPUs (Intel Xeon), summing to 6.9 min.", "Together these used 58 vCPU-minutes."]}}